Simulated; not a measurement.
{"case": "Al in place of Si at the interface of Er₃Si₅(11-21) on Si(001)", "method": "The results below are calculated by density functional theory, and not measured. Each follows the name of its functional. The learned potential PET-MAD relaxed 276 starting structures. From its lowest, undistorted sites and displacements of the best, r²SCAN in our DFT code (PAW, 500 eV, Gaussian smearing of 0.1 eV) relaxed 29 to 0.02 eV/Å on a shifted 3×3 k-mesh, and gave the listed sites' values on 6×6. The slab has a dipole correction. Its two ends are held, at the distance that PET-MAD's relaxation or else the clean cell gave, unless r²SCAN's stress across it was over 0.3 GPa and so reset that. HSE06, also in our DFT code, ran on the whole cell at r²SCAN's structures. Its value is its difference from r²SCAN on 2×2, added to r²SCAN's. Band edges are the bulk crystal's in the same functional, placed in the cell by the potential at its atoms. For the lower density, only each region's lowest site, and any undistorted rival of a distorted one, were relaxed again by r²SCAN in a wider cell, with spin where they had it and values on 2×2. The meshes leave a change of under about 0.03 eV between the densities unresolved. Er is trivalent, with its 4f shell in the core, and PET-MAD was given Y in its place. A site has spin only where a moment is given. Nothing has spin–orbit coupling.", "check_against_measurements": "This method failed its check against measurements: r²SCAN missed 14 segregation and partition energies at silicides and germanides by 0.46 eV (root mean square), against 0.28 eV for guessing zero, though nearly all of those rest on one study each and about half weren't at equilibrium. Its shifts at the lowest site missed 22 measured changes in the effective barrier, mostly at unknown densities of dopant, by 0.26 eV, against 0.29 eV for guessing no change, and had the right sign for only 11 of the 15 that were 0.1 eV or more. No measurement tested the segregation energy from the semiconductor's interior, which site is lowest, the barriers themselves, or any value in HSE06 or at the lower density.", "numerical_checks": "In 24 cases at contacts, r²SCAN single points in VASP came within 0.08 eV of our DFT code's for one segregation energy each and any shift, and a finer k-mesh moved those by up to 0.04 eV. A longer search found no lower site for that energy but for a form of Se in Si that only a dense sheet can take. A slab thinner by a fifth moved four dopants' energies at one contact by up to 0.07 eV from the semiconductor's interior and 0.13 eV from the metal's.", "limits": "This is one ordered interface at 0 K, with one dopant atom in each cell. It has no steps, dislocations, vacancies, clusters or second phases, which can dominate a real sample, and nothing tests whether so much of the dopant would dissolve.", "interface": "Calculated figures here are r²SCAN's, unless another method is named. Er₃Si₅ (AlB₂ type with ordered vacancies, space group P-62m, with a = 6.52 and c = 4.12 Å before straining) is laid with its (11-21) face on Si(001), and its [−1 1 0 0] direction along the semiconductor's [0 1 0]. The semiconductor has r²SCAN's own lattice, and the contact is strained to fit it, by −3.7% along that direction and +3.6% across it. This orientation was picked because it fits a small cell, and needn't be the one in which a real film grows. The Si ends in a plane of 4 Si, with 1 bond between those atoms. The next plane has 2 Si, and the one over it 1 Si. At the interface, 1 Si lies off the contact's own sites, and is counted with it. The bonds from the semiconductor to the contact, up to 1.2 times the sum of the covalent radii, are 5 Si–Si of 2.31 to 2.43 Å and 4 Si–Er of 3.00 to 3.33 Å. The contact lacks 1 Si, whose site 2.0 Å over the boundary is empty. The slab has 29 Å of the semiconductor under 15 Å of the contact. The contact's far face is held on the strained crystal's sites, and is bare. Hydrogen closes every bond of the semiconductor's far face. The learned potential PET-MAD searched over where each crystal ends and how the two lie, with single atoms of Er and Si added or removed, and r²SCAN relaxed 10 of its lowest structures. The lowest of those was taken. Short anneals with that potential then found no lower arrangement of the same atoms, and in r²SCAN another is only 0.18 eV higher. Er has its 4f shell in the core, and in that search the learned potential treated it as yttrium. The search may have missed a lower structure, and kept only abrupt ones, so any mixing or further reaction of the two crystals is left out. The structure wasn't compared with a measured one.", "definitions": "The segregation energy is that of the cell with Al on the lowest site found at the interface, less that with it on the lowest found in one side's interior, both in place of Si. It is negative where the dopant prefers the interface, which reaches from about 3.6 Å under the boundary to 3.4 Å over it. The boundary is the height at which Si, below, meets Er₃Si₅. The energies in sites count from that lowest site at the interface. Every cell is neutral and has one dopant, so in an interior too the dopants form a sheet. Its carriers can pass to the other side, 1 to 2 nm away, so that reference isn't a bulk crystal's at a set Fermi level. The shift is the doped cell's barrier for electrons less the clean cell's, from the electrostatic potential at the deep atoms of each side, so that it includes any band bending in the first 1 to 2 nm. The barrier for holes changes by as much the other way. A barrier lies between the Fermi level and a band edge of bulk Si, and is negative where the Fermi level is in that band. Al was also tried in place of Er or as an interstitial, with DFT only where the potential put that near the lowest. Sites that replace different atoms are compared at the chemical potentials that the crystals Si and Er₃Si₅ set.", "warnings": ["HSE06 had a coarse k-mesh here, on which other contacts' shifts were up to about 0.1 eV off.", "Some of these results are doubtful; see the notes after them."], "dopant_density_in_1e14_per_cm2": 1.69, "segregation_energy_eV": {"from the interior of Si": {"r2SCAN": -1.03, "HSE06": -1.33}, "from the interior of Er₃Si₅": {"r2SCAN": 0.13, "HSE06": 0.04}}, "electron_barrier_shift_eV": {"r2SCAN": -0.04, "HSE06": -0.07}, "lowest_site_at_the_interface": {"relaxed_in": "r2SCAN", "place": "the third atomic layer of Er₃Si₅", "sort": "in place of Si", "height_over_the_boundary_A": 2.0, "neighbours": "3 Si at 2.49 to 2.77 Å and 4 Er at 3.02 to 3.58 Å", "replaces_atom": 103, "moved_off_that_site_A": 0.5}, "partition_energy_eV": {"inside Er₃Si₅ less inside Si": {"r2SCAN": -1.16, "HSE06": -1.37}}, "barriers_eV": {"r2SCAN": {"clean": {"for electrons": 0.58, "for holes": 0.2}, "doped": {"for electrons": 0.54, "for holes": 0.24}}, "HSE06": {"clean": {"for electrons": 0.77, "for holes": 0.38}, "doped": {"for electrons": 0.7, "for holes": 0.45}}}, "at_a_lower_density_in_r2SCAN": {"dopant_density_in_1e14_per_cm2": 0.42, "segregation_energy_eV": {"from the interior of Si": -0.99, "from the interior of Er₃Si₅": 0.15}, "electron_barrier_shift_eV": -0.01, "neighbours_at_the_interface": "3 Si at 2.48 to 2.82 Å and 4 Er at 3.01 to 3.61 Å"}, "over_all_sorts_of_site_in_r2SCAN": {"lowest_sort": {"at the interface": "as an interstitial", "inside Si": "in place of Si", "inside Er₃Si₅": "in place of Si"}, "segregation_energy_eV": {"from the interior of Si": -1.27, "from the interior of Er₃Si₅": -0.11}, "electron_barrier_shift_eV": -0.08}, "sites": [{"relaxed_in": "r2SCAN", "place": "the interior of Si", "sort": "in place of Si", "height_over_the_boundary_A": -15.6, "neighbours": "4 Si at 2.42 Å", "replaces_atom": 43, "counts_as_the_interface": false, "energy_eV": {"r2SCAN": 1.03, "HSE06": 1.33}, "raises_the_upper_ends_levels_against_the_lowers_by_eV": {"r2SCAN": -0.22}}, {"relaxed_in": "r2SCAN", "place": "the seventh atomic layer of Si", "sort": "in place of Si", "height_over_the_boundary_A": -8.7, "neighbours": "4 Si at 2.42 to 2.43 Å", "replaces_atom": 59, "counts_as_the_interface": false, "energy_eV": {"r2SCAN": 0.99}, "raises_the_upper_ends_levels_against_the_lowers_by_eV": {"r2SCAN": -0.17}}, {"relaxed_in": "r2SCAN", "place": "the third atomic layer of Si", "sort": "in place of Si", "height_over_the_boundary_A": -3.2, "neighbours": "4 Si at 2.42 to 2.45 Å", "replaces_atom": 88, "counts_as_the_interface": true, "energy_eV": {"r2SCAN": 0.74, "HSE06": 0.93}, "electron_barrier_shift_eV": {"r2SCAN": 0.2, "HSE06": 0.38}}, {"relaxed_in": "r2SCAN", "place": "the first atomic layer of Si", "sort": "in place of Si", "height_over_the_boundary_A": -0.6, "neighbours": "4 Si at 2.44 to 2.64 Å and 1 Er at 3.27 Å", "replaces_atom": 90, "counts_as_the_interface": true, "energy_eV": {"r2SCAN": 0.16}, "electron_barrier_shift_eV": {"r2SCAN": 0.2}}, {"relaxed_in": "r2SCAN", "place": "the second atomic layer of Er₃Si₅", "sort": "in place of Si", "height_over_the_boundary_A": 1.4, "neighbours": "3 Si at 2.46 Å and 4 Er at 3.04 to 3.24 Å", "replaces_atom": 94, "counts_as_the_interface": true, "energy_eV": {"r2SCAN": 0.27}, "electron_barrier_shift_eV": {"r2SCAN": 0.06}}, {"relaxed_in": "r2SCAN", "place": "the third atomic layer of Er₃Si₅", "sort": "in place of Si", "height_over_the_boundary_A": 2.0, "neighbours": "3 Si at 2.49 to 2.77 Å and 4 Er at 3.02 to 3.58 Å", "replaces_atom": 103, "moved_off_that_site_A": 0.5, "counts_as_the_interface": true, "energy_eV": {"r2SCAN": 0.0, "HSE06": 0.0}, "electron_barrier_shift_eV": {"r2SCAN": -0.04, "HSE06": -0.07}}, {"relaxed_in": "r2SCAN", "place": "the third atomic layer of Er₃Si₅", "sort": "in place of Si", "height_over_the_boundary_A": 2.3, "neighbours": "3 Si at 2.44 to 2.62 Å and 5 Er at 2.99 to 3.31 Å", "replaces_atom": 105, "counts_as_the_interface": true, "energy_eV": {"r2SCAN": 0.2}, "electron_barrier_shift_eV": {"r2SCAN": -0.07}}, {"relaxed_in": "r2SCAN", "place": "the interface", "sort": "as an interstitial", "height_over_the_boundary_A": 2.5, "neighbours": "5 Si at 2.49 to 2.74 Å and 4 Er at 2.96 to 3.33 Å", "counts_as_the_interface": true, "energy_eV": {"r2SCAN": -0.24, "HSE06": -0.2}, "electron_barrier_shift_eV": {"r2SCAN": -0.08, "HSE06": -0.12}}, {"relaxed_in": "r2SCAN", "place": "the interior of Er₃Si₅", "sort": "in place of Si", "height_over_the_boundary_A": 7.2, "neighbours": "4 Si at 2.48 to 2.76 Å and 6 Er at 3.01 to 3.42 Å", "replaces_atom": 117, "counts_as_the_interface": false, "energy_eV": {"r2SCAN": -0.07}}, {"relaxed_in": "r2SCAN", "place": "the interior of Er₃Si₅", "sort": "in place of Si", "height_over_the_boundary_A": 7.2, "neighbours": "4 Si at 2.48 to 2.75 Å and 6 Er at 3.00 to 3.44 Å", "replaces_atom": 118, "counts_as_the_interface": false, "energy_eV": {"r2SCAN": -0.13, "HSE06": -0.04}}], "change_in_an_electrons_potential_energy": {"about": "In r²SCAN, with the dopant on that lowest site: the median over the other atoms in slices of 4 Å, against the deep atoms of Si.", "height_over_the_boundary_A": [-29, -26, -22, -18, -14, -10, -6, -2, 2, 6, 10, 14], "eV": [0.0, 0.0, 0.0, 0.0, 0.0, 0.0, 0.0, -0.01, 0.04, 0.0, 0.03, 0.04]}, "structures": {"about": "Cartesian positions in Å, both relaxed in r²SCAN. The doped one has the lowest site at the interface, and began from PET-MAD's relaxed structure. Atoms count from 1.", "cell": [[7.6993, 0.0, 0.0], [0.0, 7.6993, 0.0], [0.0, 0.0, 58.9271]], "boundary_z": 36.98, "held_atoms": [1, 2, 9, 10, 17, 18, 25, 26, 33, 34, 35, 36, 37, 38, 39, 40, 138, 139, 140, 141, 142, 143, 144, 145], "clean": ["Si 1.615 5.769 7.873", "Si 1.963 7.694 9.159", "Si 3.884 3.845 10.519", "Si 3.847 5.770 11.878", "Si 5.772 1.921 13.239", "Si 5.775 3.846 14.600", "Si 0.000 7.695 15.962", "Si 7.700 1.922 17.323", "Si 1.615 1.920 7.874", "Si 1.963 3.845 9.159", "Si 3.884 7.695 10.518", "Si 3.847 1.920 11.879", "Si 5.772 5.770 13.239", "Si 5.775 7.695 14.600", "Si 0.000 3.846 15.962", "Si 7.700 5.770 17.324", "Si 5.465 5.769 7.873", "Si 5.813 7.694 9.159", "Si 0.034 3.845 10.518", "Si 7.697 5.770 11.878", "Si 1.922 1.921 13.239", "Si 1.925 3.846 14.600", "Si 3.850 7.695 15.961", "Si 3.850 1.921 17.321", "Si 5.465 1.920 7.873", "Si 5.813 3.845 9.159", "Si 0.034 7.695 10.518", "Si 7.697 1.920 11.878", "Si 1.922 5.770 13.239", "Si 1.925 7.695 14.600", "Si 3.850 3.846 15.961", "Si 3.849 5.771 17.322", "H 0.142 5.769 7.671", "H 2.182 5.769 6.500", "H 2.180 1.920 6.500", "H 0.142 1.920 7.673", "H 3.991 5.769 7.671", "H 6.031 5.769 6.500", "H 3.992 1.920 7.669", "H 6.032 1.920 6.500", "Si 1.926 5.771 18.685", "Si 1.926 7.697 20.045", "Si 3.851 3.846 21.412", "Si 3.851 5.774 22.771", "Si 5.779 1.920 24.134", "Si 5.778 3.849 25.491", "Si 0.004 7.696 26.875", "Si 0.005 1.936 28.227", "Si 1.942 5.762 29.595", "Si 1.930 0.005 30.935", "Si 3.871 3.848 32.411", "Si 1.926 1.922 18.684", "Si 1.927 3.846 20.047", "Si 3.851 7.697 21.408", "Si 3.851 1.920 22.774", "Si 5.780 5.773 24.130", "Si 5.784 7.694 25.497", "Si 0.003 3.852 26.855", "Si 0.005 5.763 28.237", "Si 1.948 1.926 29.573", "Si 1.977 3.831 30.963", "Si 3.859 0.021 32.294", "Si 5.774 5.771 18.684", "Si 5.774 7.697 20.044", "Si 7.699 3.846 21.405", "Si 7.699 5.772 22.763", "Si 1.921 1.921 24.130", "Si 1.921 3.850 25.484", "Si 3.849 7.692 26.841", "Si 3.848 1.921 28.188", "Si 5.757 5.768 29.574", "Si 5.757 0.011 30.903", "Si 0.003 3.819 32.230", "Si 5.774 1.922 18.683", "Si 5.773 3.846 20.046", "Si 7.699 7.697 21.404", "Si 7.699 1.921 22.766", "Si 1.921 5.775 24.126", "Si 1.918 7.696 25.493", "Si 3.846 3.850 26.839", "Si 3.845 5.770 28.204", "Si 5.756 1.938 29.559", "Si 5.740 3.846 30.945", "Si 7.675 0.009 32.251", "Si 3.876 5.853 33.714", "Si 5.837 1.866 35.117", "Si 5.760 3.864 36.368", "Si 3.871 1.869 33.757", "Si 5.871 5.785 35.003", "Si 6.613 7.634 36.326", "Si 0.004 5.749 33.540", "Si 1.863 1.847 35.014", "Si 1.833 3.895 36.179", "Si 5.948 6.898 38.513", "Si 7.677 1.924 33.620", "Si 1.863 5.878 34.959", "Si 1.401 7.690 36.438", "Si 3.659 4.083 37.575", "Er 5.676 3.975 39.400", "Er 3.044 6.722 39.163", "Er 0.394 1.217 38.985", "Si 0.079 3.909 37.706", "Si 3.244 2.158 38.978", "Si 5.222 1.135 39.633", "Si 0.239 5.863 39.315", "Er 3.417 1.698 41.843", "Er 0.677 4.452 41.851", "Er 5.841 6.790 41.637", "Si 6.653 1.963 41.486", "Si 0.972 7.603 41.480", "Si 3.501 4.554 41.106", "Si 2.927 6.532 42.212", "Si 5.469 3.890 42.260", "Er 1.055 7.014 44.403", "Er 6.006 2.046 44.413", "Er 3.428 4.463 44.232", "Si 4.252 7.311 44.085", "Si 6.288 5.265 44.103", "Si 1.043 2.055 43.442", "Si 0.550 4.080 44.739", "Si 3.055 1.566 44.741", "Er 6.353 4.620 46.962", "Er 3.604 7.373 46.951", "Er 1.033 2.058 46.776", "Si 1.843 4.913 46.637", "Si 3.888 2.868 46.625", "Si 6.413 7.422 46.098", "Si 5.851 1.713 47.321", "Si 0.705 6.878 47.324", "Er 3.966 2.242 49.485", "Er 1.215 4.995 49.491", "Er 6.364 7.386 49.315", "Si 7.196 2.516 49.227", "Si 1.490 0.526 49.229", "Si 4.027 5.053 48.665", "Si 3.459 7.031 49.893", "Si 6.005 4.482 49.894", "Er 1.565 7.548 52.061", "Er 6.525 2.588 52.061", "Er 3.952 4.975 51.882", "Si 4.786 0.121 51.748", "Si 6.797 5.809 51.748", "Si 1.627 2.650 51.205", "Si 1.063 4.636 52.427", "Si 3.613 2.085 52.427"], "doped": ["Si 1.615 5.769 7.851", "Si 1.963 7.694 9.136", "Si 3.885 3.858 10.497", "Si 3.855 5.786 11.858", "Si 5.781 1.946 13.220", "Si 5.788 3.875 14.582", "Si 0.016 7.735 15.946", "Si 7.720 1.964 17.308", "Si 1.615 1.920 7.851", "Si 1.963 3.845 9.136", "Si 3.885 7.707 10.497", "Si 3.855 1.936 11.858", "Si 5.781 5.796 13.220", "Si 5.789 7.724 14.583", "Si 0.016 3.885 15.945", "Si 7.720 5.813 17.309", "Si 5.465 5.769 7.851", "Si 5.813 7.694 9.136", "Si 0.036 3.858 10.497", "Si 7.704 5.786 11.858", "Si 1.931 1.947 13.220", "Si 1.938 3.875 14.582", "Si 3.865 7.735 15.945", "Si 3.869 1.964 17.306", "Si 5.465 1.920 7.850", "Si 5.813 3.845 9.136", "Si 0.036 7.707 10.497", "Si 7.704 1.936 11.858", "Si 1.931 5.796 13.220", "Si 1.938 7.724 14.583", "Si 3.865 3.886 15.944", "Si 3.869 5.813 17.307", "H 0.142 5.769 7.648", "H 2.182 5.769 6.478", "H 2.180 1.920 6.477", "H 0.142 1.920 7.650", "H 3.991 5.769 7.649", "H 6.031 5.769 6.478", "H 3.992 1.920 7.646", "H 6.032 1.920 6.478", "Si 1.947 5.824 18.671", "Si 1.953 7.753 20.033", "Si 3.879 3.913 21.401", "Si 3.884 5.844 22.762", "Si 5.813 2.000 24.126", "Si 5.818 3.933 25.483", "Si 0.045 7.790 26.871", "Si 0.052 2.033 28.226", "Si 1.990 5.867 29.593", "Si 1.989 0.115 30.931", "Si 3.924 3.969 32.419", "Si 1.948 1.975 18.670", "Si 1.953 3.902 20.035", "Si 3.879 7.764 21.397", "Si 3.883 1.990 22.764", "Si 5.815 5.854 24.121", "Si 5.824 7.777 25.491", "Si 0.044 3.944 26.851", "Si 0.050 5.859 28.234", "Si 2.000 2.033 29.569", "Si 2.030 3.939 30.964", "Si 3.915 0.132 32.303", "Si 5.795 5.824 18.670", "Si 5.800 7.753 20.031", "Si 7.727 3.913 21.393", "Si 7.732 5.843 22.752", "Si 1.955 2.001 24.121", "Si 1.958 3.934 25.476", "Si 3.890 7.787 26.835", "Si 3.895 2.022 28.180", "Si 5.802 5.875 29.569", "Si 5.803 0.123 30.896", "Si 0.056 3.943 32.230", "Si 5.795 1.975 18.669", "Si 5.799 3.902 20.033", "Si 7.727 7.764 21.392", "Si 7.731 1.991 22.756", "Si 1.954 5.856 24.117", "Si 1.957 7.780 25.486", "Si 3.886 3.946 26.830", "Si 3.889 5.867 28.198", "Si 5.800 2.049 29.556", "Si 5.791 3.960 30.947", "Si 7.727 0.139 32.231", "Si 3.938 5.971 33.737", "Si 5.893 1.985 35.120", "Si 5.882 3.990 36.366", "Si 3.923 1.989 33.761", "Si 5.964 5.907 34.999", "Si 6.655 7.751 36.346", "Si 0.074 5.891 33.519", "Si 1.911 1.985 35.012", "Si 1.893 4.039 36.167", "Si 5.878 6.952 38.498", "Si 7.728 2.046 33.615", "Si 1.908 6.029 34.966", "Si 1.466 7.847 36.465", "Si 3.774 4.365 37.460", "Er 5.697 3.986 39.375", "Er 2.996 6.720 39.198", "Er 0.246 1.196 38.998", "Si 0.209 3.927 37.781", "Al 2.982 2.599 39.034", "Si 5.103 1.172 39.643", "Si 0.188 5.920 39.360", "Er 3.343 1.587 41.852", "Er 0.631 4.352 41.823", "Er 5.768 6.711 41.606", "Si 6.584 1.884 41.482", "Si 0.903 7.503 41.430", "Si 3.464 4.435 41.054", "Si 2.845 6.417 42.178", "Si 5.418 3.811 42.242", "Er 0.990 6.938 44.370", "Er 5.951 1.974 44.392", "Er 3.363 4.368 44.203", "Si 4.191 7.214 44.061", "Si 6.222 5.186 44.073", "Si 1.032 2.020 43.508", "Si 0.487 4.027 44.728", "Si 3.027 1.479 44.753", "Er 6.316 4.571 46.949", "Er 3.567 7.312 46.944", "Er 0.994 2.001 46.757", "Si 1.793 4.855 46.616", "Si 3.844 2.806 46.617", "Si 6.378 7.377 46.105", "Si 5.815 1.670 47.310", "Si 0.674 6.828 47.307", "Er 3.951 2.220 49.482", "Er 1.201 4.968 49.481", "Er 6.344 7.355 49.307", "Si 7.156 2.489 49.208", "Si 1.472 0.479 49.211", "Si 4.019 5.033 48.689", "Si 3.447 7.016 49.894", "Si 6.000 4.464 49.894", "Er 1.565 7.548 52.061", "Er 6.525 2.588 52.061", "Er 3.952 4.975 51.882", "Si 4.786 0.121 51.748", "Si 6.797 5.809 51.748", "Si 1.627 2.650 51.205", "Si 1.063 4.636 52.427", "Si 3.613 2.085 52.427"]}, "notes_on_the_results": {"warnings": ["At the interface r²SCAN puts Al 0.24 eV lower as an interstitial, so the main values aren't those of its lowest site.", "On some of the other sites r²SCAN's Fermi level reaches a band edge, which limits their shifts."]}, "run_times": ["r²SCAN relaxation in our DFT code, 32 runs (145 to 146 atoms): 122 to 487 s each on 16 vCPUs (AMD EPYC).", "search of the dopant's sites with the learned potential PET-MAD (145 atoms): 362 s on 16 vCPUs (Intel Xeon).", "r²SCAN single point in our DFT code, 22 runs (2 to 146 atoms): 3 to 407 s each on 16 vCPUs (AMD EPYC).", "HSE06 single point in our DFT code, 6 runs (145 to 146 atoms): 2,356 to 5,384 s each on 60 vCPUs (Intel Xeon).", "HSE06 single point in our DFT code (2 atoms): 7 s on 16 vCPUs (AMD EPYC).", "r²SCAN relaxation in our DFT code, 5 runs (580 atoms): 565 to 993 s each on 60 vCPUs (AMD EPYC, Intel Xeon).", "r²SCAN single point in our DFT code, 4 runs (580 atoms): 306 to 700 s each on 32 vCPUs (AMD EPYC).", "run in our DFT code that needed a larger machine (580 atoms): 765 s on 32 vCPUs (AMD EPYC).", "r²SCAN single point in our DFT code (580 atoms): 563 s on 60 vCPUs (Intel Xeon).", "r²SCAN band edges of a bulk crystal in our DFT code, 2 runs (2 atoms): 5 s each on 16 vCPUs (AMD EPYC).", "HSE06 band edges of a bulk crystal in our DFT code (2 atoms): 7 s on 16 vCPUs (AMD EPYC)."]}